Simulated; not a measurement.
{"formula": "LiAg2Bi3Se6", "space_group": "C2/m", "property": "electric field gradients and quadrupole couplings", "method": {"name": "r²SCAN+rVV10", "program": "dft", "known_error": "In our tests on 74 crystals, 83 quadrupole couplings of various elements lay typically 10% from the measured ones, and within 25% four times in five, though small ones can be far off."}, "notes": ["The gradients are for atoms at rest. Vzz is the tensor's principal value of largest size. A coupling is the size of eQVzz/h, for the isotope's tabulated quadrupole moment Q (Stone, IAEA, INDC(NDS)-0833, 2021, and for Bi arXiv:2503.19488). A site's number counts its element's sites in the structure's order. The gradients are calculated with harder PAW data than usual, which can change the gradients at elements other than Bi by about a tenth.", "Spin–orbit coupling is left out, which can move the gradients at and beside Bi. In our tests it moved some heavy elements' by next to nothing, and Bi's in Bi₂Se₃ by over half.", "The remaining notes are on the crystal's structure and ground state.", "r²SCAN+rVV10 puts Cu's and Ag's filled d levels too high, so such a compound's gap is typically 0.6 to 1.1 eV too narrow, and can close.", "With spin–orbit coupling a gap in r²SCAN+rVV10 is usually too narrow, so it needn't be nearer the real one than the gap without."], "structure": {"cell": {"a": 17.748, "b": 4.13, "c": 8.099, "beta": 101.52}, "sites": [["Li", "2a", 0, 0, 0], ["Ag", "4i", 0.3337, 0, 0.6711], ["Bi", "2c", 0, 0, 0.5], ["Bi", "4i", 0.3334, 0, 0.1687], ["Se", "4i", 0.1612, 0, 0.0859], ["Se", "4i", 0.1694, 0, 0.5709], ["Se", "4i", 0.5003, 0, 0.2409]], "relaxed_in": "r²SCAN+rVV10", "starting_structure": "a calculated one from the Alexandria database"}, "values": {"sites": {"Li": {"Vzz_1e21_V_per_m2": -0.021, "asymmetry": 0.8, "isotope": "7Li", "quadrupole_coupling_size_MHz": 0.02, "highest_NQR_line_MHz": 0.011}, "Ag": {"Vzz_1e21_V_per_m2": 1.35, "asymmetry": 0.34}, "Bi1": {"Vzz_1e21_V_per_m2": -11.8, "asymmetry": 0.24, "Vzz_axis": "towards a neighbouring Se", "isotope": "209Bi", "quadrupole_coupling_size_MHz": 120, "highest_NQR_line_MHz": 20.0}, "Bi2": {"Vzz_1e21_V_per_m2": 4.84, "asymmetry": 0.24, "Vzz_axis": "along a (towards a neighbouring Se)", "isotope": "209Bi", "quadrupole_coupling_size_MHz": 49.4, "highest_NQR_line_MHz": 8.19}, "Se1": {"Vzz_1e21_V_per_m2": -7.31, "asymmetry": 0.03}, "Se2": {"Vzz_1e21_V_per_m2": -0.94, "asymmetry": 0.32}, "Se3": {"Vzz_1e21_V_per_m2": 5.59, "asymmetry": 0.24}}}, "ground_state": {"method": "r²SCAN+rVV10", "program": "dft", "energy_above_hull_meV_per_atom": 2, "magnetic_order": "none"}, "notes_on_the_results": {"notes": ["By Löwdin's projections, Bi1's p orbital along the axis of Vzz holds 0.79 electrons, and the two across it 0.75 each on average; Bi2's p orbital along the axis of Vzz holds 0.76 electrons, and the two across it 0.78 each on average. These counts move charge from anions to cations, so they compare only between sites with like neighbours, and to about 0.03 electron. In our tests an imbalance of under 0.2 electron followed the gradient poorly."]}, "run_times": {"this_property": ["r²SCAN+rVV10 single point with electric field gradients (12 atoms, 162 k-points, 800 eV cutoff): 41 s on 16 vCPUs (Intel Xeon).", "r²SCAN+rVV10 single point (12 atoms, 162 k-points): 31 s on 16 vCPUs (Intel Xeon).", "Together these used 19 vCPU-minutes."]}}